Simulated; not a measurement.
{"formula": "CeNi2Al3", "space_group": "P6/mmm", "property": "relaxed structure and ground state", "method": {"name": "revPBE", "program": "dft", "in_general": "The crystal is relaxed with density functional theory in a plane-wave PAW code, using revPBE, a GGA functional, with spin. DFT starts from a learned potential's guess (PET-MAD or PET-OMat) where that lies near the starting structure, and from the starting structure too where the guess goes far. A few collinear magnetic orders are tried wherever a moment survives, and the relaxation keeps the starting symmetry unless such an order lowers it. All this is at 0 K, for perfectly ordered crystals, without zero-point energy, spin–orbit coupling, a Hubbard U or long-range dispersion forces."}, "notes": ["Ce's 4f electrons are in the valence. Functionals often place such levels poorly, and we haven't tested revPBE on them."], "values": {"volume_Å3_per_atom": 16.63, "density_g_per_cm3": 5.63, "formation_energy_eV_per_atom": -0.604, "band_gap_eV": 0.0, "magnetic_order": "none"}, "structure": {"cell": {"a": 5.323, "c": 4.068}, "sites": [["Ce", "1a", 0, 0, 0], ["Ni", "2c", "1/3", "2/3", 0], ["Al", "3g", 0.5, 0, 0.5]], "relaxed_in": "revPBE", "starting_structure": "a calculated one from the Materials Project", "before_relaxation": {"space_group": "P6/mmm", "cell": {"a": 5.25, "c": 4.016}, "sites": [["Ce", "1a", 0, 0, 0], ["Ni", "2c", "1/3", "2/3", 0], ["Al", "3g", 0.5, 0, 0.5]]}}, "notes_on_the_results": {"notes": ["Relaxed CeNi₂Al₃: space group P6/mmm, 6 atoms in the primitive cell, 16.63 Å³ per atom, 5.63 g/cm³", "Neighbours: Ce has 6 Ni at 3.07 Å and 12 Al at 3.35 Å. Ni has 6 Al at 2.55 Å, 3 Ce at 3.07 Å and 3 Ni at 3.07 Å. Al has 4 Ni at 2.55 Å, 4 Al at 2.66 Å and 4 Ce at 3.35 Å [icosahedron].", "Formation energy: −0.604 eV per atom, from fcc Ce (space group Fm-3m), ferromagnetic fcc Ni (space group Fm-3m) and fcc Al (space group Fm-3m).", "Magnetism: no moments. No lower state came from starting with parallel or opposed spins.", "Band gap (revPBE): none, so it is a metal. The density of states at the Fermi level, averaged over about 0.1 eV, is 0.91 per eV per atom."]}, "run_times": {"this_calculation": ["revPBE single point, 17 runs: from 2 s (6 atoms, 441 k-points, light settings) to 77 s (12 atoms, 240 k-points, spin-polarised, light settings) on 4 vCPUs (AMD EPYC), summing to 5.1 min.", "revPBE single point, 2 runs (12 atoms, spin-polarised): 18 s (600 k-points) and 61 s (240 k-points, light settings) on 16 vCPUs (AMD EPYC).", "revPBE relaxation (6 atoms, 441 k-points, 5 steps): 10 s on 4 vCPUs (AMD EPYC).", "revPBE single point with band energies (6 atoms, 640 k-points, bands at 192 k-points): 6 s on 4 vCPUs (AMD EPYC).", "Together these used 43 vCPU-minutes."]}}